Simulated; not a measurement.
{"formula": "VPd14Ga", "space_group": "P4/mmm", "property": "magnetic ground state among collinear orders", "method": {"name": "r²SCAN", "program": "dft", "known_error": "On metals of V to Ni other than oxides and halides in our tests, it told rightly whether a magnet has a net moment or is an antiferromagnet in 82 of 96, made strong magnets' net moments 14% too large on average, and gave moments to 13 of 22 that have no magnetic order. Its competing phases and elements may have used any of our builds. Put on one zero, their energies agreed within 0.13 meV per atom in nine of ten, but about one magnetic run in fifty ended in another state."}, "notes": ["The moments are spins alone, and a site's is that within a sphere whose radius is about 0.4 of its atom's shortest bond.", "A label such as Pd1 counts that element's sites, in the structure's order.", "The polarisation is averaged over about 0.1 eV.", "Moments that are too large can reverse the polarisation's sign, as they do in iron.", "In our tests r²SCAN made most magnetic metals' net moments too large, a few by over half. A weak moment can be several times too large, and even a large one may not be real."], "caution": "Some of these results are doubtful; see the notes after them.", "structure": {"cell": {"a": 5.514, "c": 7.756}, "sites": [["V", "1a", 0, 0, 0], ["Pd", "1b", 0, 0, 0.5], ["Pd", "1d", 0.5, 0.5, 0.5], ["Pd", "2e", 0, 0.5, 0.5], ["Pd", "2f", 0, 0.5, 0], ["Pd", "8r", 0.2489, 0.2489, 0.2421], ["Ga", "1c", 0.5, 0.5, 0]], "relaxed_in": "r²SCAN", "starting_structure": "a calculated one from the Alexandria database"}, "values": {"magnetic_order": "ferromagnetic", "kind_of_order_is_decided_in_this_method": true, "net_moment_μB_per_formula_unit": 0.85, "magnetisation_T": 0.042, "site_moments_μB": {"V": 1.59, "Pd1": 0.07, "Pd2": -0.1, "Pd3": -0.12, "Pd4": -0.09, "Pd5": -0.08}, "spin_polarisation_at_fermi_level_percent": 29, "list_of_orders": [{"order": "parallel spins", "energy_meV_per_magnetic_atom": 0}, {"order": "spins opposed in none of the V–V pairs at 5.51 Å and half at 7.76 Å", "energy_meV_per_magnetic_atom": 12.0}, {"order": "spins opposed in none of the V–V pairs at 5.51 Å and all at 7.76 Å", "energy_meV_per_magnetic_atom": 17.8}, {"order": "spins opposed in all of the V–V pairs at 5.51 Å and all at 7.76 Å", "energy_meV_per_magnetic_atom": 31}]}, "ground_state": {"method": "r²SCAN", "program": "dft", "energy_above_hull_meV_per_atom": 29}, "notes_on_the_results": {"notes": ["By their coarse meshes of k-points, the list's energies can be several meV off.", "This is the lowest state found from eight collinear starts. The list's distances and energies, per V, are from rougher runs with fewer k-points, on the structure relaxed from parallel spins. With the full k-points, and relaxed only where that promised a gain, the best other state of short period (spins opposed in none of the pairs at 5.51 Å and all at 7.76 Å) lies 17.1 meV per V higher. An order that turns over less often, as with two layers up and two down, or unevenly, as with one spin in four, lies closer to parallel spins, at +10.6 meV per V with the full k-points, but isn't counted as the best other state. The list leaves out further states, from +42 up."]}}